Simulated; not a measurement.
{"formula": "FeV6Sb3O24", "space_group": "R3", "property": "band gap", "method": {"name": "HSE06, without phonons or spin–orbit coupling, but for the values that name the coupling", "program": "dft", "known_error": "In our tests on 44 magnetic insulators of 3d metals, HSE06 missed the measured gap, mostly an edge of absorption, by 0.7 eV on average, and was usually too wide."}, "notes": ["The least direct gap is taken within one spin.", "HSE06's band edges were sought on its k-mesh, at points where the ground state's bands lie at or near their edges, and where its own levels pointed to a narrower gap. So a place that symmetry doesn't fix is usually taken from those bands, and is only rough.", "Excitations within a partly filled d shell can absorb light far below this gap.", "That is with the moments along c, and is only an estimate, since a magnet's band edges may be other states in the two methods.", "Coordinates of k are in the reciprocal axes of the conventional cell.", "The remaining notes are on the crystal's structure and ground state.", "r²SCAN+U can choose the wrong magnetic order, or give one to a crystal that really has none."], "caution": "The crystal's structure or ground state is in some doubt; see the notes after the results.", "structure": {"cell": {"a": 8.873, "c": 23.409}, "sites": [["Fe", "3a", 0, 0, -0.0039], ["V", "9b", 0.001, 0.2829, 0.1055], ["V", "9b", 0.0036, 0.718, 0.6042], ["Sb", "3a", 0, 0, 0.2095], ["Sb", "3a", 0, 0, 0.5006], ["Sb", "3a", 0, 0, 0.7141], ["O", "9b", -0.0162, 0.168, 0.7641], ["O", "9b", 0.0112, 0.1876, 0.0464], ["O", "9b", 0.0765, 0.8674, 0.2563], ["O", "9b", 0.0783, 0.8708, 0.5497], ["O", "9b", 0.1473, 0.6544, 0.6129], ["O", "9b", 0.1549, 0.6731, 0.3332], ["O", "9b", 0.2002, 0.4606, 0.8274], ["O", "9b", 0.206, 0.4585, 0.1197]], "relaxed_in": "r²SCAN+U (U = 2.5 eV on Fe and 1 eV on V)", "starting_structure": "a guess, made by putting other elements into another crystal's structure, and relaxing or resizing it with learned potentials"}, "values": {"band_gap_eV": 3.73, "gap_type": "indirect", "valence_top_at": "Γ", "conduction_bottom_at": "zone-boundary point k = (0, 0, 1.5)", "least_direct_gap_eV": 3.83, "least_direct_gap_at": "near k = (0, 0, 0.75)", "band_gap_with_spin_orbit_eV": 3.73, "sizes_of_the_largest_moments_within_atomic_spheres_μB": {"Fe": 4.06}}, "ground_state": {"method": "r²SCAN+U", "program": "dft", "energy_above_hull_meV_per_atom": 0, "band_gap_eV": 2.74, "band_gap_with_spin_orbit_eV": 2.74, "magnetic_order": "ferromagnetic", "kind_of_order_is_decided_in_this_method": false}, "notes_on_the_results": {"notes": ["Both edges belong to the minority spin.", "Spin–orbit coupling doesn't change the gap in r²SCAN+U on this structure, and so is taken not to change HSE06's.", "The remaining notes are on the crystal's structure and ground state.", "The magnetic order is undecided, since the lowest states are too close to rank with confidence. The spins lie 8.9 Å or more apart and hardly couple, so they would be paramagnetic at all but the lowest temperatures.", "The gap depends on the order: in r²SCAN+U and on the same k-points, another state, with opposed spins and no net moment, has a gap that is 0.05 eV wider."]}, "run_times": {"this_property": ["HSE06 single point with band energies (34 atoms, 16 k-points, bands at 4 k-points, spin-polarised): 2.9 min on 16 vCPUs (AMD EPYC)."]}}